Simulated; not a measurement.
{"formula": "NbS4", "space_group": "C2/c", "property": "point defect", "of": {"defect": "N on S's site", "site": ["S", "8f", 0.2265, 0.3099, 0.7564]}, "method": {"name": "r²SCAN+rVV10 supercell at one k-point, searched from several starting structures in PBEsol, corrected for its size, and set against HSE06's band edges", "program": "VASP 6.6.1, with our DFT code for the band edges and the permittivity, and pydefect 0.10.1 for the correction", "known_error": "Twenty-four acceptors' levels were 0.26 eV from measured ones on average, and mostly too deep; formation energies were 0.5 eV off for Schottky and Frenkel pairs, nearly all in halides, and a like calculation of neutral oxygen vacancies was 0.8 eV off."}, "notes": ["N₂ is taken as no richer than at 1000 K and 1 bar, and all else is at 0 K."], "caution": "Some of these results are doubtful; see the notes after them.", "structure": {"cell": {"a": 13.261, "b": 10.491, "c": 7.012, "beta": 112.78}, "sites": [["Nb", "8f", 0.133, 0.2516, 0.3828], ["S", "8f", 0.0114, 0.1539, 0.019], ["S", "8f", 0.03, 0.3488, 0.0361], ["S", "8f", 0.2265, 0.3099, 0.7564], ["S", "8f", 0.2474, 0.4407, 0.5558]], "relaxed_in": "r²SCAN+rVV10", "starting_structure": "a guess, made by putting other elements into another crystal's structure, and relaxing or resizing it with learned potentials"}, "values": {"host_band_gap_eV": 1.61, "stable_charges": [1, 0, -1], "transition_levels": [{"charges": "+1/0", "above_valence_band_eV": 0.23, "below_conduction_band_eV": 1.37}, {"charges": "0/-1", "above_valence_band_eV": 0.93, "below_conduction_band_eV": 0.68}], "formation_energy_with_fermi_level_at_valence_band_top_eV": {"+1": 2.31, "0": 2.54, "-1": 3.47}, "formation_energy_with_fermi_level_in_mid_gap_eV": 2.54, "growth_for_these_energies": {"favours_the_defect": "most", "chemical_potentials_from_elements_at_0_K_eV": {"N": -1.03, "S": 0.0}, "in_equilibrium_with": ["the phases into which the crystal would decompose, in its place", "N₂ gas at 1000 K and 1 bar", "elemental S"]}, "unpaired_electrons": {"+1": 0, "0": 1, "-1": 0}, "capture_of_a_carrier": {"charge_before": -1, "captures": "hole", "zero_phonon_line_eV": 0.93, "relaxation_energy_eV": 0.21, "mean_phonon_energy_meV": 40, "huang_rhys_factor": null, "classical_barrier_to_nonradiative_capture_eV": 0.62, "emission_peak_if_radiative_eV": 0.72, "emission_width_at_300_K_eV": 0.27}}, "ground_state": {"method": "r²SCAN+rVV10", "program": "our DFT code", "energy_above_hull_meV_per_atom": 16, "magnetic_order": "none"}, "notes_on_the_results": {"notes": ["Charges from +1 to −1 were calculated, in a supercell of 60 atoms whose images lie 10.5 Å apart. There, at one mean-value k-point, away from Γ, VASP relaxed eleven defect structures with PBEsol, and then, with r²SCAN+rVV10, the best at each charge that the defect held. A relaxation stops, often at its first step in the second functional, once it is predicted to gain under 4 meV more in the first or 8 meV in the second, and that gain is counted. One that runs out of steps may have up to 50 meV left. The size correction (after Kumagai and Oba) uses a static permittivity of 5.1 to 11.8 by axis. Of three sites it is on the one that is lowest at a charge of −1, by 0.13 and 0.24 eV in PBEsol. Its other charges were started only there, and on another site its levels may differ. Of the four sites that S has, only three were calculated.", "Aligned by the mean electrostatic potential, HSE06's valence-band top lies 0.29 eV below r²SCAN+rVV10's, and its conduction-band bottom 0.22 eV above r²SCAN+rVV10's, whose gap is 1.10 eV with the supercell's settings. Unless it is said below, a deep level stays put while those edges move, so its depth changes by that edge's shift.", "At a charge of −1, it has 1 S at 1.72 Å and 2 Nb at 2.15 Å, where S had 1 S at 2.06 Å and 2 Nb at 2.50 Å, and lies 0.4 Å off the site. At a charge of 0, with one unpaired electron and 66% of the atoms' spin on two Nb, it has 1 S at 1.72 Å and 2 Nb at 2.11 Å, where S had 1 S at 2.06 Å and 2 Nb at 2.50 Å, and lies 0.6 Å off the site. At a charge of +1, it has 1 S at 1.72 Å and 2 Nb at 2.05 Å, where S had 1 S at 2.06 Å and 2 Nb at 2.50 Å, and lies 0.7 Å off the site.", "These energies put the crystal 16 meV per atom above its competing phases of other formulas, which is within the functional's error, so it is taken as level with them, which narrows the chemical potentials' range or fixes them.", "At a charge of −1 the defect can capture a hole from the valence-band top, which frees 0.93 eV. The atoms then move, by 3.4 amu^½ Å in mass-weighted distance, and give 0.21 eV to phonons, so the emission peaks at 0.72 eV. By the forces that set off that motion, the phonons' mean energy is 40 meV, and so the Huang–Rhys factor is 5.2. That makes the band 0.21 eV wide at half its height in the cold, and 0.27 eV at 300 K. The two states' parabolas cross 0.62 eV up, which is the classical barrier to capture without light. Any error in HSE06's gap passes into these energies. Stiff modes rule the phonons' mean energy, and far softer ones the atoms' motion, so that Huang–Rhys factor can't be trusted. In our tests in GaN, this method's emission peaks were 0.15 to 0.9 eV too low.", "The level (+1/0) lies inside r²SCAN's own valence band, and would leave the gap if it moved with that edge to HSE06's. Only the nearest neighbours are listed, so longer bonds may be left out.", "The remaining notes are on the crystal's structure and ground state.", "Learned potentials relaxed some other structures of this formula and put them higher, and DFT didn't calculate them, so one may still be lower.", "At its size, the gap in r²SCAN+rVV10 is typically 20 to 40% too narrow, by our tests, and can be under half the real one."]}, "run_times": {"this_property": ["Our DFT code, r²SCAN single point (20 atoms, 24 k-points): 9 s on 4 vCPUs (AMD EPYC).", "Our DFT code, r²SCAN single point (20 atoms, 96 k-points): 10 s on 16 vCPUs (AMD EPYC).", "Our DFT code, r²SCAN single point with band energies, 2 runs (20 atoms, 24 k-points): 12 s (bands at 68 k-points) and 13 s (bands at 54 k-points) on 16 vCPUs (AMD EPYC).", "Our DFT code, r²SCAN single point with band energies, 2 runs (20 atoms): 16 s (24 k-points, bands at 15 k-points) and 16 s (45 k-points, bands at 4 k-points) on 4 vCPUs (AMD EPYC).", "Our DFT code, HSE06 single point with band energies (20 atoms, 36 k-points, bands at 5 k-points): 2.7 min on 32 vCPUs (AMD EPYC).", "Our DFT code, r²SCAN DFPT Γ-point phonons, permittivity and Born charges with their ground state (20 atoms, 60 k-points, further k-points of its own for the field's response): 2.2 min on 16 vCPUs (AMD EPYC).", "pydefect, finite-size charge corrections, 11 runs: 2 to 4 s each on 4 vCPUs, summing to 30 s.", "Its runs, timed or not, include those on the perfect crystal, and any on an element, but not those behind its hull of competing phases."]}}